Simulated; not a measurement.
{"formula": "Sc4SnBiN2", "space_group": "P-6m2", "property": "orbital make-up of the electronic states", "method": {"name": "r²SCAN, with Löwdin's projections of the states", "program": "our DFT code", "known_error": "In our tests on 61 crystals, our DFT code and VASP agreed within 0.05 eV on a centre and 1 point on a share nine times in ten, but another choice of orbitals often changes a share by 10 to 60% of itself, and typically moves a centre by 0.1 eV, or by 0.3 for an early metal's d and 0.7 for a metal's p."}, "notes": ["Our DFT code projects the states on free atoms' orbitals, made orthogonal by Löwdin's method, and our own script averages over energy, so counts and shares are approximate.", "A shell's centre is the mean energy of the middle 80% of its filled states, over all its element's atoms, and its marks are the means around their 10% and 90% points. Its count includes its share of the bonds, so a formally empty shell has one too.", "What a shell has below the lowest energy that is counted, as in the 2s bands of N, O and F, is left out, so its count can be short.", "Energies are from the Fermi level, and states are counted down to −12 eV, or −17 for Sn 5s and Bi 6s. A shell may have gaps between its marks, so its centre is a mean and needn't be a level. Weight in a distant band can pull a mark far out, and the centre too.", "Densities of states are of both spins, and are converged to about 5%, except beside narrow peaks and in dips. Those at the Fermi level are averaged over about 0.1 eV, so beside a steep edge they take in its tail.", "The rest of the states lies in shells that aren't named, such as most elements' outer s, or in no orbital, as between the atoms. Most metals' empty p shells aren't projected on, so their neighbours' counts and shares take in part of that weight.", "The d shell of Sc is wide enough to take in part of the neighbours' states, so its weight in the filled states and at the Fermi level can be too high.", "These states are calculated without spin–orbit coupling, which would split Bi 6p and Sn 5p."], "values": {"filled_shells": {"Sc 3d": {"electrons_per_atom": 1.7, "centre_eV": -2.67, "lower_mark_eV": -5.3, "upper_mark_eV": -0.3}, "Sn 5s": {"electrons_per_atom": 1.5, "centre_eV": -7.48, "lower_mark_eV": -9.9, "upper_mark_eV": -3.6}, "Sn 5p": {"electrons_per_atom": 2.9, "centre_eV": -2.83, "lower_mark_eV": -6.9, "upper_mark_eV": -1.2}, "Bi 6s": {"electrons_per_atom": 1.7, "centre_eV": -11.95, "lower_mark_eV": -13.8, "upper_mark_eV": -7.6}, "Bi 6p": {"electrons_per_atom": 3.5, "centre_eV": -3.7, "lower_mark_eV": -5.8, "upper_mark_eV": -1.3}, "N 2p": {"electrons_per_atom": 4.2, "centre_eV": -4.39, "lower_mark_eV": -5.3, "upper_mark_eV": -3.7}}, "states_at_the_fermi_level_per_eV_per_atom": 0.51, "mean_states_per_eV_per_atom_in_ranges_from_the_fermi_level": {"−1.5 to 0 eV": 0.3, "−0.3 to 0 eV": 0.42, "0 to 0.3 eV": 0.45, "0 to 1.5 eV": 0.55}, "shares_at_the_fermi_level_percent": {"Sc 3d": 77, "Bi 6p": 11, "Sn 5p": 4, "N 2p": 2, "Bi 6s": 1, "the rest": 5}, "states_at_the_fermi_level_per_eV_per_atom_of_its_element": {"Sc 3d": 0.78, "Sn 5s": 0.018, "Sn 5p": 0.17, "Bi 6s": 0.024, "Bi 6p": 0.45, "N 2p": 0.045}}, "structure": {"cell": {"a": 3.342, "c": 14.329}, "sites": [["Sc", "2g", 0, 0, 0.3296], ["Sc", "2h", "1/3", "2/3", 0.1676], ["Sn", "1a", 0, 0, 0], ["Bi", "1d", "1/3", "2/3", 0.5], ["N", "2i", "2/3", "1/3", 0.2506]], "relaxed_in": "r²SCAN", "starting_structure": "a calculated one from the Open Quantum Materials Database"}, "ground_state": {"method": "r²SCAN", "program": "our DFT code", "energy_above_hull_meV_per_atom": 137, "magnetic_order": "none"}, "notes_on_the_results": {"notes": ["Within 1.5 eV of the Fermi level the density of states, per eV and atom and averaged over about 0.1 eV, is highest (0.85) at +1.30 eV. Within 1.5 eV of the Fermi level it is lowest (0.14) at −1.45 eV."]}, "run_times": {"this_property": ["Our DFT code, r²SCAN single point with density of states (8 atoms, 432 k-points, 2,645-point k-mesh for the density of states): 82 s on 4 vCPUs (Intel Xeon)."]}}